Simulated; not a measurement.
{"formula": "USn4Se7", "space_group": "Cm", "property": "Mössbauer parameters", "of": {"nucleus": "119Sn"}, "method": {"name": "r²SCAN+rVV10", "program": "dft", "known_error": "In our tests its isomer shifts missed 27 measured ones by 0.12 mm/s on average, and its splittings were typically a quarter off, and too large for tin(II)."}, "notes": ["The parameters are for atoms at rest. Velocities are for the γ ray of 23.87 keV. The splitting has the sign of eQVzz, for the excited level's tabulated quadrupole moment Q of −132 mb (Stone, IAEA, INDC(NDS)-0833, 2021). A site's number counts its element's sites in the structure's order.", "The hyperfine field rests on the calculated magnetic order, leaves out its orbital and dipolar parts, and isn't given as a value. At Sb in Pd₂MnSb it was 15% too large (Phys. Rev. C 13, OSTI 7362589).", "The isomer shift is against CaSnO₃ or SnO₂, from the density at the nucleus by a straight line that is fitted to the measured shifts of 27 sites. How well it ranks similar crystals hasn't been tested.", "Spin–orbit coupling is left out, which can move the gradients at and beside U and Sn. In our tests it moved some heavy elements' by next to nothing, and Bi's in Bi₂Se₃ by over half.", "The gradients are those of the magnetic state, whose order, uneven filling of the orbitals or slight distortion can give a site a gradient or an asymmetry that the structure's symmetry forbids.", "The remaining notes are on the crystal's structure and ground state.", "A partly filled 5f shell has several states in r²SCAN, and a calculation can end in one that is up to 0.1 eV per atom above the lowest, with another gap and another ranking of the magnetic orders.", "The ground state's moments on uranium are the spins alone, without the orbital moments that spin–orbit coupling brings. The real moments on uranium, and their order, may be quite different, or they may vanish.", "r²SCAN puts the filled 5f levels of uranium too high and the empty ones too low, which can close a gap, and then makes its magnetic order unreliable.", "r²SCAN+rVV10 can give a metal moments that are too large, or that the real one lacks, and can choose the wrong order."], "caution": "The crystal's structure or ground state is in some doubt; see the notes after the results.", "values": {"sites": {"Sn1": {"isomer_shift_mm_per_s": 1.87, "quadrupole_splitting_mm_per_s": 0.33, "Vzz_1e21_V_per_m2": -3.74, "asymmetry": 0.56, "Vzz_axis": "towards a neighbouring Se", "contact_hyperfine_field_T": null}, "Sn2": {"isomer_shift_mm_per_s": 3.62, "quadrupole_splitting_mm_per_s": 0.33, "Vzz_1e21_V_per_m2": -3.96, "asymmetry": 0.28, "Vzz_axis": "at 51° to its shortest bond (to Se)", "contact_hyperfine_field_T": null}, "Sn3": {"isomer_shift_mm_per_s": 3.52, "quadrupole_splitting_mm_per_s": 0.84, "Vzz_1e21_V_per_m2": -9.89, "asymmetry": 0.35, "Vzz_axis": "at 48° to its shortest bond (to Se)", "contact_hyperfine_field_T": null}, "Sn4": {"isomer_shift_mm_per_s": 3.55, "quadrupole_splitting_mm_per_s": 0.89, "Vzz_1e21_V_per_m2": -10.6, "asymmetry": 0.25, "Vzz_axis": "at 60° to its shortest bond (to Se)", "contact_hyperfine_field_T": null}}, "mean_isomer_shift_mm_per_s": 3.14}, "structure": {"cell": {"a": 13.47, "b": 4.075, "c": 12.867, "beta": 103.58}, "sites": [["U", "2a", 0, 0, 0], ["Sn", "2a", 0.0961, 0, 0.425], ["Sn", "2a", 0.2557, 0, 0.851], ["Sn", "2a", 0.4277, 0, 0.5847], ["Sn", "2a", 0.767, 0, 0.2462], ["Se", "2a", 0.0755, 0, 0.6244], ["Se", "2a", 0.1197, 0, 0.2161], ["Se", "2a", 0.3792, 0, 0.0573], ["Se", "2a", 0.4514, 0, 0.3731], ["Se", "2a", 0.6268, 0, 0.9638], ["Se", "2a", 0.7408, 0, 0.4567], ["Se", "2a", 0.8763, 0, 0.7937]], "relaxed_in": "r²SCAN+rVV10", "starting_structure": "a calculated one from the Alexandria database"}, "ground_state": {"method": "r²SCAN+rVV10", "program": "dft", "energy_above_hull_meV_per_atom": 48, "magnetic_order": "ferromagnetic", "kind_of_order_is_decided_in_this_method": false}, "notes_on_the_results": {"notes": ["At Sn1 the calculation gives a contact hyperfine field of +101.0 T, counted as positive along the crystal's net spin moment.", "At Sn2 the calculation gives a contact hyperfine field of −14.4 T, counted as positive along the crystal's net spin moment.", "At Sn3 the calculation gives a contact hyperfine field of +1.7 T, counted as positive along the crystal's net spin moment.", "At Sn4 the calculation gives a contact hyperfine field of +1.1 T, counted as positive along the crystal's net spin moment.", "By Löwdin's projections, Sn2's valence shell holds 1.86 s and 1.73 p electrons, of which the p orbital along the axis of Vzz holds 0.62 electrons, and the two across it 0.56 each on average; Sn3's valence shell holds 1.87 s and 1.75 p electrons, of which the p orbital along the axis of Vzz holds 0.67 electrons, and the two across it 0.54 each on average; Sn4's valence shell holds 1.87 s and 1.72 p electrons, of which the p orbital along the axis of Vzz holds 0.66 electrons, and the two across it 0.53 each on average. These counts move charge from anions to cations, so they compare only between sites with like neighbours, and to about 0.03 electron. In our tests an imbalance of under 0.2 electron followed the gradient poorly. In a few test crystals an s electron was worth about +3.6 mm/s of shift, and a p electron −0.4.", "The remaining notes are on the crystal's structure and ground state.", "The magnetic order is undecided, since the lowest states are too close to rank with confidence."]}, "run_times": {"this_property": ["r²SCAN+rVV10 single point with electric field gradients, 2 runs (12 atoms, spin-polarised): 5.3 min (240 k-points) and 6.6 min (576 k-points) on 16 vCPUs (Intel Xeon).", "r²SCAN+rVV10 single point (12 atoms, 320 k-points, spin-polarised): 4.6 min on 16 vCPUs (Intel Xeon).", "Together these used 4.4 vCPU-hours."]}}